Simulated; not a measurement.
{"property": "capture of carriers at a defect's level", "host": "monoclinic HfO₂", "formula": "HfO2", "space_group": "P2_1/c", "defect": "In on a site of Hf next to Sc on a site of Hf", "symbol": "In_Hf–Sc_Hf", "level": "(-1/-2)", "method": "Every value is calculated by DFT, and not measured, in our plane-wave PAW DFT code. Each is under its method's name: the screened hybrid HSE06; DD-r²SCAN, which is r²SCAN with a share of 1/ε∞ = 0.22 of unscreened exact exchange; the middle-range hybrid HISS; or plain r²SCAN, whose gap is too narrow. The cell has 144 sites, on r²SCAN's lattice, with one mean-value k-point and smooth cutoffs centred on 510 eV (HSE06 and HISS) and 540 eV (DD-r²SCAN and r²SCAN). Each charge's start came from a search of many sites, shapes and spins in r²SCAN and HSE06, on an earlier build. HSE06 relaxed those starts. To find two states that a downhill path joins, one charge's structure is then given the other charge and relaxed. Each method relaxed both states at those spins, and followed each along the line through the minima, with closed shells kept unpolarised. Lower electronic states were searched for at both minima's structures, and not at the other points. The points take a looser SCF tolerance than the default, which moved a test's energy by under 0.2 meV. Where the carrier leaves its orbital on the defect, the difference of the two curves is extended as a straight line. Levels have Kumagai and Oba's correction (Phys. Rev. B 89, 195205), and count from that method's own band edges. The ions beyond the cell are added, as a second vibration that a point charge displaces, to the relaxation energies, Huang–Rhys factors, light, barriers and cross-sections. Cross-sections follow Alkauskas, Yan and Van de Walle (Phys. Rev. B 90, 075202), on each method's anharmonic curves. All take HSE06's electron–phonon coupling with the bands within 26 meV of the edge, uncorrected for the cell's charge, and a point charge's Sommerfeld factor at HSE06's harmonic mean mass. That analysis is by our own code. There is no spin–orbit coupling, dispersion term, vibrational entropy or narrowing of the gap by vibrations.", "lab_check": {"result": "This kind missed most of the marks that were set before it was compared with measurements. Only its levels passed. The figures are HSE06's, mostly for Si, Ge and GaN, and no gate oxide or silicon nitride was checked.", "levels": "Passed in HSE06 and DD-r²SCAN, and missed in the other two. 55 of 57 were found, and missed by 0.13 eV on average (10% of the gap), and by up to 0.67. DD-r²SCAN's missed by 0.13, HISS's by 0.18 and r²SCAN's by 0.28. Differences within a host missed by 0.14 eV, which is 90% of their mean size, though those over 0.2 eV had the right sign in 93% of pairs. The only three in oxides (Ga₂O₃ and ZnO) were all about 0.4 eV too shallow (34 to 71% of their depth). HSE06's gaps of GaN and AlN are 8% too narrow, and the other hybrids' 5 to 16% too wide. Oxides' gaps may be further off.", "relaxation_energies": "Missed. 20 were too large by 0.17 eV on average (53% of the measured mean), as an offset and not a factor, and the other hybrids' were larger still. In GaN about 0.07 eV of that comes from how the measured ones are defined. Changes within a host were good to 28%, and those over 0.1 eV had the right sign in 96% of pairs. Ten phonon energies were 37% too low, largely as they leave out the ions beyond the cell.", "light": "Missed. All 16 energies were too low, by 0.45 eV on average (17%; DD-r²SCAN's missed by 12% and HISS's by 11%) and by up to 1.3 in ZnO, though changes over 0.2 eV within a host all had the right sign. Ten widths in GaN were within 11% on average, but their order was unreliable.", "cross_sections": "Missed badly. 30 of 44 got a value. The 16 that release under three times their relaxation energy were off by a median factor of 10, and by up to 10⁵. The other 14 were off by a median factor of about 6,000, and by up to 10¹⁰ or more, nearly all too low, as were all 7 at attractive centres.", "barriers": "Missed. The cross-sections' own had a value for only 11, which missed by 0.02 eV on average, or as much as their size. Of the 16 classical barriers on the curves, 8 were under 0.1 eV, and the rest were 0.12 to 2.3 eV. So a high barrier or a small cross-section here doesn't show that the real capture is slow."}, "known_error": "A random sample, of 69 levels of 25 defects, was repeated in HSE06 in a cell about twice as large, at one k-point. In gaps over 2 eV the levels moved by 0.3% of the gap on average, the relaxation energies by 1.5% of their mean and the barriers by 5% of theirs. In narrower gaps those were 1.3%, 7% and 27%, the last mostly in a few cases. Cross-sections typically moved under twofold, but at worst by over 10⁵ (in Ge). By the later, fuller set of those repeats, about one in nine distances between the minima, and one in seven Huang–Rhys factors, moved by 10% or more. Searching 26 crossings in all coordinates changed their barriers by about 20% of their mean, and lowered 5 by over 0.1 eV. In a small cell, VASP's HSE06 repeated 172 sums of the two relaxation energies to 0.3% of their mean in the wider gaps, and to 0.5% in the narrower. In one more it ended in another electronic state, and was 55% higher. A barrier that rests on an extended curve is rough. Searching 61 defects again, with three times the random moves, found a lower state at 7 of their 183 stable charges (4%).", "definitions": "Q is the mass-weighted distance along the straight line from the higher charge's minimum (x = 0) to the lower's (x = 1). A charge's relaxation energy is its energy at the other's structure above its own minimum. Its phonon energy is from the cell's curvature along Q about that minimum, and its Huang–Rhys factor counts the phonons in its relaxation. A barrier on the curves is the least classical energy at which the two states meet, with the carrier at its band's edge. Tunnelling or a crossing off the line can make a real activation energy far lower, and a repulsive centre's field adds to it. Marcus's is (released − λ)²/4λ, for the mean relaxation energy λ, where the two are within twofold. A capture is inverted if it releases more than the final charge's relaxation energy. Light's energies are vertical ones, between the level and that band's edge. They're given where they lie in the gap and both charges keep the carrier on the defect, and don't show that it glows. A width is at half height, for a Gaussian. It takes one vibration along the line for all those in the cell, and so is narrower than they would give wherever soft and stiff ones both take part. A cross-section is for direct capture by many phonons alone, into one final structure, and is the coefficient over √(3kT/m), with the density-of-states mass. It leaves out capture through excited or hydrogen-like states, other vibrations, Auger capture and light, so a real one can be far larger. The carrier is taken to be in its band, though many oxides trap holes by themselves. A host's atom between the sites, with an empty site beside it, has sometimes just swung aside by about 1 Å, with its bonds whole. A small v is a vacancy.", "notes_with_values_in_HSE06_unless_they_name_another_method": ["In this host HSE06 traps a hole with no defect, about 0.11 eV from its band's edge. So a defect binds one only by as much as its level is deeper than that.", "Some of these results are doubtful; see the notes after them."], "band_gap_eV": {"HSE06": 5.72, "DD-r²SCAN": 6.58, "HISS": 6.58, "r²SCAN": 4.59}, "level_above_valence_band_eV": {"HSE06": 0.75, "DD-r²SCAN": 1.23, "HISS": 1.27, "r²SCAN": 0.27}, "distance_between_the_minima_u½Å": {"HSE06": 2.76, "DD-r²SCAN": 2.92, "HISS": 3.04, "r²SCAN": 0.76}, "longest_move_of_an_atom_Å": {"HSE06": 0.15, "DD-r²SCAN": 0.16, "HISS": 0.17, "r²SCAN": 0.03}, "part_of_each_relaxation_energy_from_ions_beyond_the_cell_eV": 0.28, "states": [{"charge": -1, "net_spin_μB": 1, "structure_in_HSE06": "One Sc lies on a 7-fold site of Hf, with 7 O at 2.05 to 2.25 Å. One In lies on a 7-fold site of Hf, with 7 O at 2.10 to 2.43 Å. Those two atoms are 3.99 Å apart.", "relaxation_is_a_rough_one_from_an_extended_curve_in": "HSE06, DD-r²SCAN, HISS and r²SCAN", "relaxation_energy_eV": {"HSE06": 1.0, "DD-r²SCAN": 1.06, "HISS": 1.35, "r²SCAN": 0.33}, "phonon_energy_meV": {"HSE06": 29, "DD-r²SCAN": 31, "HISS": 32, "r²SCAN": 24}, "Huang_Rhys_factor": {"HSE06": 28.0, "DD-r²SCAN": 29.0, "HISS": 37.0, "r²SCAN": 5.4}}, {"charge": -2, "net_spin_μB": 0, "structure_in_HSE06": "One Sc lies on a 7-fold site of Hf, with 7 O at 2.06 to 2.34 Å. One In lies on a 7-fold site of Hf, with 7 O at 2.10 to 2.40 Å. Those two atoms are 3.96 Å apart.", "relaxation_energy_eV": {"HSE06": 1.28, "DD-r²SCAN": 1.4, "HISS": 1.5, "r²SCAN": 0.36}, "phonon_energy_meV": {"HSE06": 34, "DD-r²SCAN": 34, "HISS": 35, "r²SCAN": 32}, "Huang_Rhys_factor": {"HSE06": 32.0, "DD-r²SCAN": 36.0, "HISS": 38.0, "r²SCAN": 5.7}}], "electron_capture": {"reaction": "In_Hf–Sc_Hf(-1) + e⁻ → In_Hf–Sc_Hf(-2)", "centre": "repulsive", "energy_released_eV": {"HSE06": 4.97, "DD-r²SCAN": 5.35, "HISS": 5.3, "r²SCAN": 4.32}, "barrier_rests_on_an_extended_curve_in": "r²SCAN", "barrier_on_the_curves_eV": {"HSE06": "over 2.5", "DD-r²SCAN": "over 2.5", "HISS": "over 2.5", "r²SCAN": "over 2.5"}, "Marcus's_barrier_eV": {"HSE06": "over 2.5", "DD-r²SCAN": "over 2.5", "HISS": "over 2.5", "r²SCAN": "over 2.5"}, "emitted_light_eV": {"HSE06": 3.69, "DD-r²SCAN": 3.96, "HISS": 3.8, "r²SCAN": 3.96}, "its_width_at_0_K_eV": {"HSE06": 0.57, "DD-r²SCAN": 0.58, "HISS": 0.59, "r²SCAN": 0.39}, "doubts_on_the_cross_section": "In HSE06 the capture releases over three times its relaxation energy, where one vibration gives far too little, and other routes usually take over.", "direct_multiphonon_cross_section_at_300_K_cm²": {"HSE06": "under 1e-24", "DD-r²SCAN": "under 1e-24", "HISS": "under 1e-24", "r²SCAN": "under 1e-24"}, "in_HSE06": {"coupling_eV_per_u½Å": 0.014, "coupling_taken_at": "In_Hf–Sc_Hf(-1)", "Sommerfeld_factor_at_300_K": 0.009}}, "hole_capture": {"reaction": "In_Hf–Sc_Hf(-2) + h⁺ → In_Hf–Sc_Hf(-1)", "centre": "attractive", "energy_released_eV": {"HSE06": 0.75, "DD-r²SCAN": 1.23, "HISS": 1.27, "r²SCAN": 0.27}, "barrier_rests_on_an_extended_curve_in": "HSE06, DD-r²SCAN, HISS and r²SCAN", "barrier_on_the_curves_eV": {"HSE06": 0.02, "DD-r²SCAN": 0.01, "HISS": 0.0, "r²SCAN": 0.0}, "Marcus's_barrier_eV": {"HSE06": 0.03, "DD-r²SCAN": 0.0, "HISS": 0.0, "r²SCAN": 0.0}, "absorbed_light_that_frees_the_carrier_eV": {"HSE06": 2.03, "DD-r²SCAN": 2.62, "HISS": 2.78, "r²SCAN": 0.62}, "doubts_on_the_cross_section": "A value over 1.4e-14 cm² passes what s-wave scattering allows at 300 K, so it only shows that the capture is very fast.", "direct_multiphonon_cross_section_at_300_K_cm²": {"HSE06": 3.2e-12, "DD-r²SCAN": 5.8e-12, "HISS": 6.2e-12, "r²SCAN": 7.4e-13}, "its_range_among_the_hybrids_in_decades": 0.3, "in_HSE06": {"coupling_eV_per_u½Å": 0.083, "coupling_taken_at": "In_Hf–Sc_Hf(-1)", "Sommerfeld_factor_at_300_K": 30.0, "coefficient_at_300_K_cm³_per_s": 2.1e-05, "cross_section_cm²": {"150 K": 6.5e-12, "450 K": 2e-12}, "its_activation_energy_near_300_K_eV": -0.03}}, "agreement_between_methods": {"the_level_lies": {"in the gap's lower half": "HSE06, DD-r²SCAN, HISS and r²SCAN"}, "the_lower_barrier_on_the_curves_is": {"the hole's": "HSE06, DD-r²SCAN, HISS and r²SCAN"}, "the_electron's_capture_is": {"inverted": "HSE06, DD-r²SCAN, HISS and r²SCAN"}, "the_hole's_capture_is": {"not inverted": "HSE06, HISS and r²SCAN", "inverted": "DD-r²SCAN"}, "range_of_λ_among_the_hybrids_as_percent_of_its_mean": 22}, "atoms_in_HSE06": {"orbital_that_takes_the_carrier": "By Löwdin's projections at x = 0.5 and one k-point, which can make like atoms differ, it has 53% on O6 (mostly p), 10% on O11 (mostly p), 7% on O1 (mostly p) and 6% on O13 (mostly p), and 4% on the half of the atoms that is furthest from the defect.", "bonds_and_near_distances_that_change_most_Å_from_-1_to_-2": ["Hf1–O6 2.165 → 2.012", "Hf2–O6 2.229 → 2.083", "O14–Hf1 2.141 → 2.278", "O9–Sc1 2.226 → 2.342", "O3–Sc1 2.113 → 2.206", "O6–Sc1 2.142 → 2.056"], "columns": "atom | place at x = 0, in Å from the defect's middle | move to x = 1, in Å | moments at x = 0 and 1, in μB | Bader charges likewise", "nearest_atoms": ["Sc1 | -0.28 1.50 1.28 | 0.14 -0.07 0.02 | 0.00 0.00 | 2.17 2.17", "In1 | 0.28 -1.50 -1.28 | 0.00 -0.02 -0.01 | 0.00 0.00 | 2.05 2.04", "O1 | 1.03 2.89 0.55 | -0.02 0.07 0.00 | 0.04 0.00 | -1.34 -1.36", "O2 | 2.08 -0.45 -0.98 | 0.01 -0.03 -0.04 | 0.03 0.00 | -1.33 -1.34", "O3 | -1.78 2.60 2.29 | 0.03 -0.02 0.00 | 0.00 0.00 | -1.41 -1.42", "O4 | -0.89 0.04 -0.12 | 0.02 -0.02 0.00 | 0.00 0.00 | -1.38 -1.39", "O5 | 1.43 -3.12 -2.04 | 0.01 -0.01 -0.02 | 0.00 0.00 | -1.34 -1.34", "O6 | 1.50 0.34 1.55 | 0.09 0.02 0.04 | 0.75 0.00 | -0.86 -1.36", "O7 | -0.41 -0.09 -2.78 | 0.00 0.01 0.00 | 0.00 0.00 | -1.38 -1.39", "O8 | 0.58 2.11 3.20 | 0.01 0.00 0.01 | 0.01 0.00 | -1.36 -1.36", "O9 | -1.35 2.54 -0.37 | 0.01 -0.01 -0.02 | 0.00 0.00 | -1.41 -1.41", "O10 | -1.32 -2.71 -0.31 | -0.03 -0.01 0.00 | 0.00 0.00 | -1.40 -1.40", "O11 | 1.04 -2.17 0.71 | 0.01 -0.08 -0.07 | 0.07 0.00 | -1.32 -1.35", "O12 | -1.27 -0.12 2.50 | 0.00 -0.02 0.01 | 0.01 0.00 | -1.40 -1.40", "Hf1 | 2.81 -1.22 0.82 | -0.09 0.09 0.04 | 0.00 0.00 | 2.76 2.75", "Hf2 | 2.29 1.06 3.50 | -0.02 -0.05 -0.06 | 0.00 0.00 | 2.76 2.76", "O13 | 1.14 -0.50 4.11 | -0.01 0.00 0.07 | 0.04 0.00 | -1.35 -1.37", "O14 | 3.82 -2.70 -0.35 | 0.01 -0.01 0.00 | 0.00 0.00 | -1.41 -1.41"]}, "curves_in_HSE06": {"columns": "x | Q in u½Å | the cell's energy in eV above its own minimum, of In_Hf–Sc_Hf(-1) | of In_Hf–Sc_Hf(-2). Brackets mark a point that the curve leaves out, as one charge's electrons are changing their state there or before it, and a dash one that wasn't obtained.", "points": ["-1.72 | -4.73 | 2.606 | 6.793", "-1.27 | -3.50 | 1.405 | 4.824", "-0.84 | -2.33 | 0.608 | 3.240", "-0.44 | -1.21 | 0.160 | 2.012", "0.00 | 0.00 | 0.000 | 0.998", "0.25 | 0.69 | 0.047 | 0.570", "0.50 | 1.38 | 0.171 | 0.258", "0.75 | 2.07 | (0.316) | 0.066", "1.00 | 2.76 | (0.404) | 0.000", "1.37 | 3.77 | (0.581) | 0.149", "1.73 | 4.78 | (1.029) | 0.612", "2.09 | 5.77 | – | 1.414", "2.46 | 6.79 | – | 2.617"]}, "host_crystal": {"primitive_cell_Å": ["5.1136 0.0000 -0.0068", "0.0000 5.1816 0.0000", "-0.8647 0.0000 5.2237"], "supercell_matrix": [[-1, 2, -1], [1, 2, 1], [2, -1, -1]], "nearest_image_Å": 12.4, "means_over_directions_in_r²SCAN": {"optical_permittivity": 4.55, "static_permittivity": 17.6, "mean_longitudinal_optical_phonon_meV": 83}, "masses_of_one_band_and_valley_in_HSE06": {"electron": {"density_of_states": 1.6, "harmonic_mean": 1.3}, "hole": {"density_of_states": 3.1, "harmonic_mean": 2.7}}}, "notes_on_the_results": {"notes_with_values_in_HSE06_unless_they_name_another_method": ["This In_Hf–Sc_Hf(-1) lies 0.19 eV above the lowest that was found at that charge, and so is metastable. The level between the two charges' lowest states is at 0.94 eV from the valence band's edge.", "The search for starts, in HSE06 or r²SCAN, met a state well under its own lowest In_Hf–Sc_Hf(-1), at this charge or another, in which the host had rearranged further or another defect had formed. That state wasn't taken as a start.", "In the search for starts this pair at -2 lay above its separated parts at every Fermi level, so there it isn't bound, and would last only while they can't move.", "In HSE06 the carrier changes its orbital on the defect between the minima. The curves keep to one orbital, so barriers beyond that change are less sure."]}, "run_times": ["HSE06 relaxation and search for lower electronic states in our DFT code, 4 runs (144 atoms): 33 to 63 s each on one H100.", "HSE06 in our DFT code: both charges' relaxations, the points of both curves, and the searches for lower electronic states (144 atoms): 251 s on one H100.", "HSE06 relaxation of the perfect supercell, and band edges in the primitive cell, in our DFT code (144 atoms): 19 s on one H200.", "HSE06 electron–phonon couplings with the band edges in our DFT code (144 atoms): 185 s on one H100.", "DD-r²SCAN in our DFT code: both charges' relaxations, the points of both curves, and the searches for lower electronic states (144 atoms): 358 s on one H100.", "DD-r²SCAN relaxation of the perfect supercell, and band edges in the primitive cell, in our DFT code (144 atoms): 17 s on one H200.", "HISS in our DFT code: both charges' relaxations, the points of both curves, and the searches for lower electronic states (144 atoms): 375 s on one H100.", "HISS relaxation of the perfect supercell, and band edges in the primitive cell, in our DFT code (144 atoms): 49 s on one H200.", "r²SCAN in our DFT code: both charges' relaxations, the points of both curves, and the searches for lower electronic states (144 atoms): 925 s on 32 vCPUs (Intel Xeon 6975P-C).", "r²SCAN relaxation of the perfect supercell, and band edges in the primitive cell, in our DFT code (144 atoms): 20 s on 32 vCPUs (AMD EPYC)."]}